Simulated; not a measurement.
{"formula": "HoRe2", "space_group": "P6_3/mmc", "property": "optical response and colour of a metal", "method": {"name": "r²SCAN", "program": "our DFT code", "known_error": "In our tests on 21 metals, its reflectance near 633 nm missed the measured one by 4 percentage points in the median, but by 19 to 28 in copper, TiN and AuAl₂, and in an earlier test by 38 in VN."}, "notes": ["The spectrum is that of independent particles, without local fields or spin–orbit coupling. The free electrons' damping isn't calculated, but taken as 0.1 eV. The transitions between bands are smeared by 0.1 eV, and their lifetimes, which would smooth peaks and dips, are left out.", "A reflectance is a flat surface's at normal incidence, and the colour is that of its mirror reflection in daylight. They and ε are means over polarisations. The film is free-standing and has that mean ε, and the sunlight is AM1.5G. The sphere is far smaller than the wavelength, and a value for a range is a mean over photon energy.", "The lowest plasmon is taken as the first energy at which ε₁ rises through zero with an ε₂ under 2, or under 5 if that zero is sharp. The strongest peak of energy loss can lie far higher. Over 8 eV ε₁ often grazes zero, so the plasmon can be many eV wide, and another zero could have counted. Its energy hasn't been tested against measurement.", "The remaining notes are on the crystal's structure and ground state.", "The ground state's values with spin–orbit coupling are our DFT code's without it, plus the changes that VASP finds in r²SCAN, since our DFT code can't add it with our PAW files that hold 4f electrons in the core."], "structure": {"cell": {"a": 5.382, "c": 8.773}, "sites": [["Ho", "4f", "1/3", "2/3", 0.0617], ["Re", "2a", 0, 0, 0], ["Re", "6h", 0.8291, 0.6582, 0.25]], "relaxed_in": "r²SCAN", "starting_structure": "a calculated one from the Materials Project"}, "values": {"unscreened_plasma_energy_of_free_electrons_eV": 4.07, "least_unscreened_plasma_energy_over_polarisations_eV": 3.88, "polarisation_of_plasmon_and_onset": "along c", "lowest_plasmon_eV": 17.06, "interband_onset_eV": null, "reflectance_percent": {"450 nm": 55, "550 nm": 60, "633 nm": 65, "650 nm": 66}, "permittivity_at_633_nm": {"ε1": -7.7, "ε2": 29}, "interband_ε2": {"0.5 eV": 70, "0.75 eV": 70, "1 eV": 49, "1.25 eV": 47, "1.5 eV": 41, "2 eV": 28, "3 eV": 18, "5 eV": 11}, "plasmonic_quality_−ε1/ε2_at_633_nm": 0.26, "colour_CIELAB": {"L*": 82, "a*": 1, "b*": 5, "C*": 5}, "sunlight_absorbed_by_an_opaque_piece_percent": 36, "daylight_through_a_10_nm_film_percent": 18, "width_of_hyperbolic_range_eV": 0.0, "absorption_of_a_small_sphere_in_water_um2_per_um3": {"400 to 700 nm": 13, "700 to 1350 nm": 3.3}, "mean_interband_ε2_from_800_to_2500_nm": 55}, "ground_state": {"method": "r²SCAN", "program": "our DFT code", "energy_above_hull_meV_per_atom": 0, "magnetic_order_without_4f_moments": "none"}, "notes_on_the_results": {"notes": ["Our DFT code found the electrons' ground state again for the spectrum, with its own PAW datasets, at the structure that an earlier build had relaxed. The spectrum's ε₁ includes, at each photon energy, the part from the empty bands above those that are summed, and from the atoms' cores where their datasets allow that.", "The free electrons' plasma energy is 4.07 eV (3.9 across c and 4.4 along c). The plasmon is given for light polarised along c, where the crystal conducts best. That polarisation's ε₁ first rises through zero at 0.92 eV, but with an ε₂ of 54 that is too damped to count as a plasmon. The lowest zero that is sharp, or has little loss, is the plasmon at 17.06 eV.", "For light polarised along c, the ε₂ of the transitions between bands is already over 1 at 0.3 eV, the lowest energy that is looked at, so no onset is given. A clear window, in which it stays under 1 just above the plasmon, is looked for only where the plasmon lies under 5 eV.", "At 633 nm, depending on the polarisation, it reflects 64% across c and 69% along c, a contrast of 5 points.", "The absorption of a small sphere of it in water has no strong, clear peak between 0.5 and 5 eV, but rises to 48 μm² per μm³ by 5 eV. The sphere's plasmon needs ε₁ near −3.5 and a small ε₂.", "From 3.99 eV to 4.53 eV, ε₁ is negative for one polarisation and positive for another, and that is the widest of several such stretches. But to count as hyperbolic it has to be larger in size than ε₂ in both, and no such range is 0.05 eV wide. Within that stretch it comes nearest at 4.16 eV, where ε is −2.5 + 12i across c and 1.4 + 11i along c.", "The 4f electrons of Ho are held in the core, so their absorption is missing.", "The remaining notes are on the crystal's structure and ground state.", "Ho is calculated as trivalent, with its 4f electrons held in the core, so their moment and levels are left out. For the structure and ground state, its PAW file is pslibrary's, regenerated with an added f projector that was set by agreement with VASP."]}, "run_times": {"this_property": ["Our DFT code, r²SCAN single point with independent-particle optics (12 atoms, 320 k-points, 128 empty bands, k·p interpolation between the k-points): 26 s on 16 vCPUs (Intel Xeon)."]}}